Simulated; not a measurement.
{"formula": "NpHI2", "space_group": "Cm", "property": "Mössbauer parameters", "of": {"nucleus": "237Np"}, "method": {"name": "r²SCAN+rVV10", "program": "dft", "known_error": "In our tests its isomer shifts missed 6 measured ones by 6 mm/s on average, of a range of 92."}, "notes": ["The parameters are for atoms at rest. They are calculated with harder PAW data than usual. Velocities are for the γ ray of 59.54 keV. The coupling is eQVzz, for the ground level's tabulated quadrupole moment Q of +3886 mb (Stone, IAEA, INDC(NDS)-0833, 2021).", "The isomer shift is against NpAl₂, from the density at the nucleus by a straight line that is fitted to the measured shifts of 6 sites. So few sites, of which only one is in a metal, make the known error itself unsure. The one of Np(VI) was missed by 16 mm/s when it was left out of the fit. We haven't compared this nucleus's calculated couplings with measured ones.", "Spin–orbit coupling is left out, which can move the gradients at and beside Np and I. In our tests it moved some heavy elements' by next to nothing, and Bi's in Bi₂Se₃ by over half.", "The gradients are those of the magnetic state, whose order, uneven filling of the orbitals or slight distortion can give a site a gradient or an asymmetry that the structure's symmetry forbids.", "The remaining notes are on the crystal's structure and ground state.", "A partly filled 5f shell has several states in r²SCAN, and a calculation can end in one that is up to 0.1 eV per atom above the lowest, with another gap and another ranking of the magnetic orders.", "The ground state's moments on neptunium are the spins alone, without the orbital moments that spin–orbit coupling brings. The real moments on neptunium, and their order, may be quite different, or they may vanish.", "r²SCAN puts the filled 5f levels of neptunium too high and the empty ones too low, so the real gap may be much wider than r²SCAN's, as it was by 1.5 to 2 eV in our tests of three dioxides.", "With spin–orbit coupling a gap in r²SCAN+rVV10 is usually too narrow, so it needn't be nearer the real one than the gap without.", "r²SCAN+rVV10 can choose the wrong magnetic order, or give one to a crystal that really has none."], "values": {"sites": {"Np": {"isomer_shift_mm_per_s": 28, "quadrupole_coupling_mm_per_s": null}}}, "structure": {"cell": {"a": 7.096, "b": 4.082, "c": 8.118, "beta": 106.84}, "sites": [["Np", "2a", 0, 0, 0], ["H", "2a", 0.3345, 0, 0.9994], ["I", "2a", 0.5713, 0, 0.7213], ["I", "2a", 0.7559, 0, 0.2785]], "relaxed_in": "r²SCAN+rVV10", "starting_structure": "a calculated one from the Alexandria database"}, "ground_state": {"method": "r²SCAN+rVV10", "program": "dft", "energy_above_hull_meV_per_atom": 0, "magnetic_order": "antiferromagnetic", "kind_of_order_is_decided_in_this_method": false}, "notes_on_the_results": {"notes": ["At Np the calculation gives a quadrupole coupling eQVzz of +24.87 mm/s, from Vzz = +12.7 at 90° to its shortest bond (to H) and η = 0.28, with Vzz in 10²¹ V/m².", "No quadrupole coupling is given as a value, since the f shell may be partly filled, and this calculation can't be relied on for which of its orbitals are filled.", "No hyperfine field is given, since at Np it usually comes mostly from the 5f electrons' orbital moment, which needs spin–orbit coupling.", "The remaining notes are on the crystal's structure and ground state.", "The crystal's structure is within 0.1 Å of space group R3m."]}, "run_times": {"this_property": ["r²SCAN+rVV10 single point with electric field gradients (16 atoms, 96 k-points, spin-polarised, 800 eV cutoff): 27 min on 16 vCPUs (AMD EPYC)."]}}